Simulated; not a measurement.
{"formula": "Rb2ReI2Br4", "space_group": "I4/m", "property": "magnetic ground state among collinear orders", "method": {"name": "r²SCAN+rVV10", "program": "dft", "known_error": "On insulators without a U in our tests, it told rightly whether a magnet has a net moment or is an antiferromagnet in 124 of 135, missed measured ordered moments by 0.4 μB on average, and gave an order to 9 of 22 that really have none. Its competing phases and elements may have used any of our builds. Put on one zero, their energies agreed within 0.13 meV per atom in nine of ten, but about one magnetic run in fifty ended in another state."}, "notes": ["The moments are spins alone, and a site's is that within a sphere whose radius is about 0.4 of its atom's shortest bond. That holds only a third to three quarters of a 4d or 5d ion's spin.", "The values with spin–orbit coupling rest on a further run, with no atom moved and the spins started along c. All the others leave it out.", "Without a U, the gap in r²SCAN+rVV10 of a compound with moments on an open d shell can be several times too narrow.", "With spin–orbit coupling a gap in r²SCAN+rVV10 is usually too narrow, so it needn't be nearer the real one than the gap without.", "The magnetic orders were compared without spin–orbit coupling, which is strong on Re, and can change which is lowest."], "caution": "Some of these results are doubtful; see the notes after them.", "structure": {"cell": {"a": 7.528, "c": 10.949}, "sites": [["Rb", "4d", 0, 0.5, 0.25], ["Re", "2a", 0, 0, 0], ["I", "4e", 0, 0, 0.2498], ["Br", "8h", 0.2093, 0.2612, 0]], "relaxed_in": "r²SCAN+rVV10", "starting_structure": "a calculated one, made by putting other elements into a structure from the Materials Project or the Crystallography Open Database and relaxing it with the learned potential PET-OMat"}, "values": {"magnetic_order": "antiferromagnetic", "kind_of_order_is_decided_in_this_method": true, "net_moment_μB_per_formula_unit": 0.0, "site_moments_μB": {"Re": [1.97, -1.97], "Br": [0.04, -0.04]}, "with_spin_orbit": {"sizes_of_spin_moments_μB": {"Re": 1.92}}, "without_it_on_the_same_k_points": {"sizes_of_spin_moments_μB": {"Re": 1.97}}, "list_of_orders": [{"order": "the ground state's order (spins opposed in none of the Re–Re pairs at 7.53 Å and all at 7.64 Å)", "energy_meV_per_magnetic_atom": -17.8}, {"order": "spins opposed in all of the Re–Re pairs at 7.53 Å and half at 7.64 Å", "energy_meV_per_magnetic_atom": -14.0}, {"order": "spins opposed in half of the Re–Re pairs at 7.53 Å and half at 7.64 Å", "energy_meV_per_magnetic_atom": -11.7}, {"order": "parallel spins", "energy_meV_per_magnetic_atom": 0}]}, "ground_state": {"method": "r²SCAN+rVV10", "program": "dft", "energy_above_hull_meV_per_atom": 9}, "notes_on_the_results": {"notes": ["By their coarse meshes of k-points, the list's energies can be several meV off.", "Spins are parallel out to 7.53 Å, and opposed in all of the Re–Re pairs at 7.64 Å and in none at 10.65 Å. The spins form alternating (001) layers, 5.5 Å apart. With its spins parallel, the net moment is 3.00 μB per formula unit, which counts the spin outside the spheres too.", "This is the lowest state found from five collinear starts. The list's distances and energies, per Re, are from rougher runs with fewer k-points, on the structure relaxed from parallel spins. With the full k-points, and relaxed only where that promised a gain, this state lies 17.8 meV per Re below parallel spins. Relaxing this order promised next to no gain, so its structure is the one to which the parallel start relaxed. The list leaves out the state without moments, which lies at +1252."]}}